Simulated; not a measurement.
{"formula": "BaNd2ZnO5", "space_group": "I4/mcm", "property": "lattice thermal conductivity", "of": {"temperature_K": 600}, "method": {"name": "the phonons' Boltzmann equation with three-phonon, four-phonon and isotope scattering, and wave-like tunnelling between branches, on forces from r²SCAN", "program": "Our DFT code, phono3py 4.13 and FourPhonon 1.3, with our own scripts for the force constants", "known_error": "In our test of r²SCAN near 300 K on 7 crystals with such strongly damped phonons, it was typically a factor of 1.4 from the measured value, and mostly too low."}, "notes": ["The conductivity is a mean over directions, for the perfect lattice as it is at 0 K, whether or not that survives to this temperature.", "The force constants were fitted to the forces in 66 randomly displaced supercells, with Born charges found by perturbation theory in our DFT code with r²SCAN.", "The strongest bonds set the cubic forces' share, which says little of a loosely held atom.", "The carriers' medians are weighted by the heat that each mode carries, and that of the free path needn't be the product of the other two. These medians follow whichever modes still carry the heat, so more scattering can raise them.", "Branches are counted from the lowest at each wavevector.", "The phonons' mesh has 490 wavevectors, and a listed mode's share of the heat is that of all its equivalent wavevectors together. The modes nearest Γ also stand for the longer waves that the mesh misses, so their shares, and those of the lowest frequencies, depend on the mesh. The four-phonon rates are sampled at random, so the lifetime and share of a mode that is scattered mostly that way can be far off.", "Tunnelling between branches is in the conductivity, and is left out of the shares of the heat and of the medians.", "The 4f levels of Nd, which scatter phonons and hold heat in a real crystal, are left out.", "Wavevectors q are in the reciprocal axes of the conventional cell.", "Our tests of these vibrations against measurement had no crystal with a partly filled 4f shell in the core.", "The remaining notes are on the crystal's structure and ground state.", "Nd is calculated as trivalent, with its 4f electrons held in the core, so their moment and levels are left out. Its PAW file is pslibrary's, regenerated with an added f projector that was set by agreement with VASP.", "The gap in r²SCAN is usually too narrow, but the 4f levels that are left out, above all Pr's and Tb's, can really lie inside a wide gap, and make the real one narrower still."], "caution": "Some of these results are doubtful; see the notes after them.", "structure": {"cell": {"a": 6.771, "c": 11.561}, "sites": [["Ba", "4a", 0, 0, 0.25], ["Nd", "8h", 0.1726, 0.6726, 0], ["Zn", "4b", 0, 0.5, 0.25], ["O", "4c", 0, 0, 0], ["O", "16l", 0.1442, 0.6442, 0.3687]], "relaxed_in": "r²SCAN", "starting_structure": "a measured one from the Crystallography Open Database"}, "values": {"conductivity_W_per_m_K": 1.8, "conductivity_by_axis_W_per_m_K": {"a": 1.8, "b": 1.8, "c": 1.9}, "isotopically_pure_conductivity_W_per_m_K": 1.8, "conductivity_in_100_nm_grains_W_per_m_K": 1.6, "conductivity_by_axis_within_one_100_nm_grain_W_per_m_K": {"a": 1.6, "b": 1.6, "c": 1.7}, "frequency_below_which_heat_is_carried_in_100_nm_grains_cm-1": {"50%": 64, "90%": 256}, "percent_of_heat_by_the_lowest_three_branches_in_100_nm_grains": 58, "lattice_thermal_diffusivity_mm2_per_s": 0.67, "isochoric_heat_capacity_MJ_per_m3_K": 2.69, "heat_carriers": {"median_free_path_nm": 8.0, "median_speed_km_per_s": 2.6, "median_lifetime_ps": 3.0, "percent_of_heat_capacity_that_carries_half_the_heat": 0.82}, "frequency_below_which_heat_is_carried_cm-1": {"50%": 55, "90%": 235}, "percent_of_heat_by_frequency_cm-1": {"0 to 50": 45, "50 to 100": 24, "100 to 150": 12, "150 to 200": 6, "200 to 250": 4, "250 to 300": 3, "300 to 350": 1, "350 to 400": 2, "over 400": 3}, "percent_of_heat_by_branch": {"1": 19, "2": 25, "3": 19, "4": 1, "5": 1, "6": 1, "7 to 54": 33}, "modes_that_carry_the_most_heat": [{"branch": 2, "at": "q = (1/7, 0, 1/5)", "equivalent_wavevectors": 8, "frequency_cm-1": 28, "speed_km_per_s": 3.0, "lifetime_ps": 17, "percent_of_heat": 5.0}, {"branch": 3, "at": "q = (1/7, 0, 0)", "equivalent_wavevectors": 4, "frequency_cm-1": 38, "speed_km_per_s": 5.2, "lifetime_ps": 8.1, "percent_of_heat": 4.7}, {"branch": 3, "at": "q = (0, 0, 1/5)", "equivalent_wavevectors": 2, "frequency_cm-1": 33, "speed_km_per_s": 5.6, "lifetime_ps": 18, "percent_of_heat": 4.5}, {"branch": 2, "at": "q = (1/7, 0, 0)", "equivalent_wavevectors": 4, "frequency_cm-1": 22, "speed_km_per_s": 3.0, "lifetime_ps": 19, "percent_of_heat": 3.8}, {"branch": 3, "at": "q = (1/7, 0, 1/5)", "equivalent_wavevectors": 8, "frequency_cm-1": 48, "speed_km_per_s": 4.9, "lifetime_ps": 4.2, "percent_of_heat": 3.4}, {"branch": 1, "at": "q = (1/7, 0, 1/5)", "equivalent_wavevectors": 8, "frequency_cm-1": 28, "speed_km_per_s": 3.0, "lifetime_ps": 10, "percent_of_heat": 3.0}, {"branch": 2, "at": "q = (1/7, 1/7, 1/5)", "equivalent_wavevectors": 8, "frequency_cm-1": 35, "speed_km_per_s": 2.8, "lifetime_ps": 8.6, "percent_of_heat": 2.0}, {"branch": 1, "at": "q = (1/7, 0, 0)", "equivalent_wavevectors": 4, "frequency_cm-1": 21, "speed_km_per_s": 2.9, "lifetime_ps": 11, "percent_of_heat": 2.0}], "heat_capacity_weighted_anharmonic_linewidth_percent_of_frequency": 7.6, "cubic_forces_at_classical_thermal_displacements_percent_of_harmonic": 22, "four_phonon_percent_of_heat_carrying_phonons_scattering": 16, "tunnelling_percent_of_conductivity": 33}, "ground_state": {"method": "r²SCAN", "program": "our DFT code", "energy_above_hull_meV_per_atom": 0, "magnetic_order_without_4f_moments": "none"}, "notes_on_the_results": {"notes": ["The conductivity would be 14% higher without four-phonon scattering, and unchanged in the relaxation-time approximation.", "Our own correction for the longest sound waves, which phono3py's mesh samples poorly, gives 9% of the conductivity.", "The grains' walls are taken to scatter every phonon. The conductivity in grains includes 0.60 W/(m K) of tunnelling, which was calculated again with the walls' scattering added to the modes' widths. The values by axis within one grain include tunnelling.", "Tunnelling isn't calculated again for the mean values without four-phonon scattering and with one isotope of each element, but is held at 0.60 W/(m K).", "By the fitted force constants, the lowest optical mode at Γ is 76 cm⁻¹, with 76% of its kinetic energy on Ba and 22% on Nd; and the lowest mode of the waves that double the cell, at q = (1/2, 0, 1/2), is 67 cm⁻¹, with 54% of its kinetic energy on Ba and 34% on Nd. A mode can be low because its atoms are heavy, so these shares needn't show which atom is held most loosely.", "At 600 K its phonons are strongly damped. Heat then also shifts their frequencies, which is left out, and can change the value by a third or more.", "A separate calculation of its harmonic spectrum, by frozen waves, found no imaginary mode at its own wavevectors."]}, "run_times": {"this_property": ["Drawing of randomly displaced supercells: 2 s on 4 vCPUs (AMD EPYC).", "Our DFT code, r²SCAN single point, 32 runs: from 11 s (72 atoms, 4 k-points) to 38 s (90 atoms, 9 k-points) on 16 vCPUs (AMD EPYC), summing to 9.0 min.", "Our DFT code, r²SCAN single point, 38 runs: from 16 s (54 atoms, 4 k-points) to 40 s (90 atoms, 2 k-points) on 4 vCPUs (AMD EPYC), summing to 18 min.", "Our DFT code, r²SCAN DFPT permittivity and Born charges with their ground state (18 atoms, 32 k-points, 64-point k-mesh for the field's response in a reduced basis): 1.8 min on 16 vCPUs (AMD EPYC).", "phono3py and FourPhonon, phonon Boltzmann transport with three-phonon scattering and randomly sampled four-phonon processes, after a fit of force constants to given forces (18 atoms, 490 three-phonon q-points): 4.9 min on 16 vCPUs (Intel Xeon).", "Together these used 5.4 vCPU-hours."]}}